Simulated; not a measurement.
{"formula": "ScZr9In2", "space_group": "P4/mmm", "property": "plasma frequency and Fermi velocity", "method": {"name": "r²SCAN", "program": "The DFT code and BoltzTraP2 26.3.1", "known_error": "In our tests on 28 metals, its plasma frequencies missed the measured ones by 13% in the median and were mostly too high, most of all in the magnets Fe and FeSn, at 1.7 and 2.6 times the measured."}, "notes": ["BoltzTraP2 interpolated the bands from 3388 irreducible k-points. The sums over the Fermi surface are at 300 K, without spin–orbit coupling. The plasma frequency is Drude's, unscreened. All electrons are taken to have one mean free path λ, which isn't calculated. Correlations that make electrons heavier are left out."], "values": {"plasma_frequency_eV": 2.55, "rms_fermi_velocity_1e5_m_per_s": 2.32, "resistivity_times_mean_free_path_1e-16_ohm_m2": 19.8, "lowest_plasma_frequency_eV": 2.2, "highest_plasma_frequency_eV": 2.71, "resistivity_times_mean_free_path_along_best_axis_1e-16_ohm_m2": 17.3, "resistivity_times_mean_free_path_along_worst_axis_1e-16_ohm_m2": 27.8}, "structure": {"cell": {"a": 4.49, "c": 13.524}, "sites": [["Sc", "1a", 0, 0, 0], ["Zr", "1c", 0.5, 0.5, 0], ["Zr", "2e", 0, 0.5, 0.5], ["Zr", "2h", 0.5, 0.5, 0.3378], ["Zr", "4i", 0, 0.5, 0.1693], ["In", "2g", 0, 0, 0.3348]], "relaxed_in": "r²SCAN", "starting_structure": "a calculated one from the Alexandria database"}, "ground_state": {"method": "r²SCAN", "program": "dft", "energy_above_hull_meV_per_atom": 37, "magnetic_order": "none"}, "notes_on_the_results": {"notes": ["The plasma frequency is 2.71 eV in the ab plane and 2.20 along c, with a root mean square of 2.55. On their own k-mesh, these sums have 1.05 states per eV and atom at the Fermi level.", "The resistivity times λ is 17.3 × 10⁻¹⁶ Ω m² in the ab plane and 27.8 along c, with a harmonic mean of 19.8."]}, "run_times": {"this_property": ["r²SCAN single point with band energies (12 atoms, 144 k-points, bands at 44 k-points): 23 s on 4 vCPUs (AMD EPYC).", "r²SCAN single point with band energies, 12 runs (12 atoms, 144 k-points): from 12 s (bands at 90 k-points) to 47 s (bands at 1,265 k-points) on 16 vCPUs (AMD EPYC), summing to 5.8 min.", "BoltzTraP2, band interpolation and Boltzmann transport, 5 runs (12 atoms): from 4 s (11 bands, 44 irreducible k-points) to 20 s (12 bands, 1,265 irreducible k-points) on 4 vCPUs (AMD EPYC), summing to 39 s.", "BoltzTraP2, band interpolation and Boltzmann transport (12 atoms, 12 bands, 3,388 irreducible k-points): 69 s on 32 vCPUs (AMD EPYC).", "Together these used 2.2 vCPU-hours."]}}